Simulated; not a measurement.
{"formula": "BaGeIrO6", "space_group": "P312", "property": "band gap", "method": {"name": "HSE06, without phonons or spin–orbit coupling", "program": "dft", "known_error": "In our one test on a magnet of a 4d or 5d metal HSE06's gap was about 2 eV wider than the measured one, and in 44 magnetic insulators of 3d metals it missed by 0.7 eV on average."}, "notes": ["Whether the gap is direct is judged in the zone of the magnetic cell, which is twice as large as the crystal's primitive cell and folds its bands.", "Spin–orbit coupling, which is left out, may change this gap.", "The remaining notes are on the crystal's structure and ground state.", "The magnetic orders were compared without spin–orbit coupling, which is strong on Ir, and can change which is lowest.", "r²SCAN can choose the wrong magnetic order, or give one to a crystal that really has none."], "caution": "Some of these results are doubtful; see the notes after them.", "structure": {"cell": {"a": 5.109, "c": 5.809}, "sites": [["Ba", "1a", 0, 0, 0], ["Ge", "1d", "1/3", "2/3", 0.5], ["Ir", "1f", "2/3", "1/3", 0.5], ["O", "6l", 0.0039, 0.3833, 0.6831]], "relaxed_in": "r²SCAN", "starting_structure": "a calculated one from the Alexandria database"}, "values": {"band_gap_eV": 1.65, "gap_type": "indirect", "least_direct_gap_eV": 1.72, "band_gap_with_spin_orbit_eV": null}, "ground_state": {"method": "r²SCAN", "program": "dft", "energy_above_hull_meV_per_atom": 22, "band_gap_eV": 0.45, "band_gap_with_spin_orbit_eV": 0.41, "magnetic_order": "antiferromagnetic", "kind_of_order_is_decided_in_this_method": false}, "notes_on_the_results": {"notes": ["HSE06 can hold up moments and open a false gap in a compound of a 4d or 5d metal that is really a metal, as many ruthenates and molybdates are.", "HSE06 with spin–orbit coupling isn't set up here for magnets. The change that the coupling makes in r²SCAN would leave a gap of 1.61 eV, but what it does to this partly filled shell there needn't hold in HSE06.", "The remaining notes are on the crystal's structure and ground state.", "The magnetic order is undecided, since the states that were compared may fill their orbitals differently."]}, "run_times": {"this_property": ["HSE06 single point with band energies (18 atoms, 24 k-points, bands at 4 k-points, spin-polarised): 56 s on 16 vCPUs (AMD EPYC)."]}}